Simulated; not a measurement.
{"formula": "NiGeF4", "space_group": "Pmn2_1", "property": "piezoelectric response", "method": {"name": "r²SCAN+U (U = 2.4 eV on Ni), from the Berry phases and stresses of strained cells, the Born charges and the vibrations at Γ, at 0 K", "program": "dft", "known_error": "In our tests of r²SCAN on three crystals like wurtzite, d₃₃ was 2 to 20% from the measured one, and a soft crystal's coefficients, or those whose electrons' and atoms' parts largely cancel, can be much further off; none of those tests was on a magnet."}, "notes": ["The remaining notes are on the crystal's structure and ground state.", "In our tests on five chlorides and bromides, the gap in r²SCAN with a U was up to 1.5 eV too narrow. We have tested no fluoride, whose gap may be several eV too narrow.", "r²SCAN+U can choose the wrong magnetic order, or give one to a crystal that really has none."], "caution": "The crystal's structure or ground state is in some doubt; see the notes after the results.", "values": {"largest_longitudinal_e_C_per_m2": null, "largest_longitudinal_d_pC_per_N": null, "largest_shear_d_pC_per_N": null, "size_of_hydrostatic_d_pC_per_N": null, "largest_longitudinal_g_mV_m_per_N": null, "largest_thickness_coupling_k2_percent": null, "largest_shear_thickness_coupling_k2_percent": null, "largest_clamped_film_e31f_C_per_m2": null, "largest_harvesting_figure_GPa": null, "e_C_per_m2": null, "d_pC_per_N": null}, "structure": {"cell": {"a": 5.53, "b": 6.774, "c": 4.862}, "sites": [["Ni", "2a", 0, 0.035, 0], ["Ge", "2a", 0, 0.6687, 0.4266], ["F", "2a", 0, 0.293, 0.1436], ["F", "2a", 0, 0.7925, 0.7646], ["F", "4b", 0.2201, 0.874, 0.2638]], "relaxed_in": "r²SCAN+U (U = 2.4 eV on Ni)", "starting_structure": "a calculated one from the Alexandria database"}, "ground_state": {"method": "r²SCAN+U", "program": "dft", "energy_above_hull_meV_per_atom": 173, "magnetic_order": "antiferromagnetic"}, "notes_on_the_results": {"notes": ["No reliable coefficients were found. A vibration at Γ is imaginary, at 97i cm⁻¹, so in r²SCAN+U the crystal would distort, unless zero-point motion or heat holds it. The response to a strain is given only at a minimum. That vibration's kinetic energy is 59% F and 40% Ge. Moving the atoms along the vibration at 97i cm⁻¹ would lower the space group to P2_1.", "The remaining notes are on the crystal's structure and ground state.", "The crystal's relaxation moved far from the starting structure."]}, "run_times": {"this_property": ["r²SCAN+U finite-difference Γ-point phonons with their ground state (24 atoms, 24 k-points, spin-polarised): 53 min on 16 vCPUs (Intel Xeon).", "r²SCAN+U single point with Berry-phase polarisation (24 atoms, 40 k-points, spin-polarised): 41 s on 4 vCPUs (Intel Xeon).", "r²SCAN+U single point with Berry-phase polarisation, 22 runs (24 atoms, 40 k-points, spin-polarised): 16 to 51 s each on 16 vCPUs, summing to 13 min.", "HSE06 single point (24 atoms, 8 k-points, spin-polarised): 45 s on 16 vCPUs (Intel Xeon).", "HSE06 DFPT permittivity and Born charges with their ground state (24 atoms, 8 k-points, further k-points of its own for the field's response, spin-polarised): 7.2 min on 32 vCPUs (Intel Xeon).", "Together these used 22 vCPU-hours."]}}